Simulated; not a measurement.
{"reaction": "Zr(NMe2)4(NH2Me) → Zr(NMe2)4 + MeNH2", "what": "Loss of NH2Me from tetrakis(dimethylamido)(methylamine)zirconium as a neutral molecule, in the gas", "ligands": {"NMe2": "dimethylamido", "NH2Me": "methylamine"}, "about": "Each species is calculated as one uncharged molecule in vacuum, in its lowest form found, whatever its form in a real solid, liquid or vapour. Molecules are chosen to fill series, and some have never been made.", "series": ["Loss of NH2Me from M(NMe2)4(NH2Me) as a neutral molecule, in the gas", "Loss of L from Zr(NMe2)4L as a neutral molecule, in the gas", "Loss of NH2Me from Zr(NH2Me)Z4 as a neutral molecule, in the gas"], "method": {"program": "The DFT code, in Gaussian basis sets, with all electrons and scalar relativity (X2C).", "structures": "Shapes, conformers and spins were searched with the learned potential OrbMol-v2. The lowest few of each spin were then relaxed in PBE0-D3(BJ), which also gave the harmonic vibrations. That used x2c-TZVPPall on C and H, and the energies' basis on other atoms.", "energies": "Single points on those structures, each with a search for lower electronic states, in x2c-TZVPPall (quadruple zeta from K on) with added diffuse functions, and with no counterpoise correction. Open shells are unrestricted, and so is a singlet where that lowers it. Each species has the spin that is lowest in ωB97M-V, which is the main method. ωB97M(2) is a double hybrid.", "CCSD(T)": "On restricted Hartree–Fock orbitals, in x2c-TZVPPall, plus MP2's change on going to x2c-QZVPPall with added diffuse functions. Hf to Hg instead have cc-pwCVTZ-PP and cc-pwCVQZ-PP, with core potentials. The valence is correlated, with any shells just under it, and the rest is frozen. It isn't extrapolated to a complete basis.", "thermal_terms": "An ideal gas at 1 bar, of rigid rotors with PBE0-D3(BJ)'s unscaled harmonic vibrations. The entropy of modes under about 100 cm⁻¹ is damped by Grimme's formula. Only one conformer counts, so entropies and free energies of floppy molecules are rough. All the methods share these terms, and the spin–orbit shift.", "charges_and_bond_orders": "Intrinsic charges and spin populations come from the DFT code's own form of intrinsic atomic orbitals, and bond orders are Wiberg–Mayer indices in similar orbitals.", "spin_orbit_coupling": "Its shift is that of self-consistent two-component PBE0, in a triple-zeta basis with spin–orbit core potentials on heavy atoms. A light degenerate radical has its first-order lowering instead, and a free F, Cl or Br atom has its hydride's shift plus that lowering (an atom's from the DFT code's built-in PBE atom)."}, "check_against_measurements": "This reaction counts as unchecked, as the check had too few cases like it. On 25 measured binding enthalpies of neutral ligands (mostly CO on transition metals, and amines and ethers on group 13), ωB97M-V is off by a mean of 13 kJ/mol (12%), and misses the marks that were set beforehand.", "check_of_the_search": "Of 139 random reactions that were searched again, with 2.5 times the effort and other random starts, 0 of 263 species and 2 of 32 saddles came out over 4 kJ/mol lower. The largest fall in a barrier was 41 kJ/mol (13%). The reaction enthalpies moved by a mean of 0.1 kJ/mol (0.04%). That leaves out 1 whose repeat hadn't ended.", "products_less_reactants": {"enthalpy_at_298_K_kJ_per_mol": {"ωB97M-V": 56.6, "PBE0-D3(BJ)": 51.3, "r²SCAN-D4": 50.2, "ωB97M(2)": 54.6, "CCSD(T)": 56.9}, "agreement": "The 5 values agree on its sign. They span 7 kJ/mol, or 12% of ωB97M-V's.", "its_parts_kJ_per_mol": {"ωB97M-V electronic energy": 62.2, "spin–orbit shift": 0.0, "PBE0-D3(BJ) zero-point energy": -6.9, "heating to 298 K": 1.2}, "PBE0-D3(BJ)_entropy_at_298_K_J_per_mol_K": 167, "ωB97M-V_Gibbs_energy_at_1_bar_kJ_per_mol": {"298 K": 7, "500 K": -27, "700 K": -60}, "D3(BJ)_dispersion's_part_of_PBE0's_value_kJ_per_mol": 25.5}, "the_broken_bond_in_PBE0-D3(BJ)": {"ligand": "NH2Me", "distances_Å": {"Zr–N": 2.534}, "bond_order": 0.23, "relaxed_force_constant_N_per_m": 52, "ligand's_intrinsic_charge_e": 0.13, "ligand's_Bader_charge_e": 0.04, "electronic_energy_to_part_the_unrelaxed_fragments_kJ_per_mol": 85, "their_relaxation_afterwards_kJ_per_mol": {"the rest": -28, "the ligand": -1}}, "ceilings_on_the_rate": {"method": "A rough ceiling, as no path was searched: the equilibrium constant, times the rate at which the two products would rejoin if every collision of hard spheres 5 Å across did so, and at most kT/h. A barrier to rejoining, a change of spin or the need to line up makes the real rate lower, perhaps by powers of ten. It's the forward rate alone, in the high-pressure limit, so a small molecule at a reactor's pressure can be far slower, and a surface far faster. The rates aren't checked against measurements, and an error of 10 kJ/mol changes one 8-fold at 300 °C. The methods share their entropies, whose error can be tenfold too, and isn't in the spread.", "200 °C": {"log10_of_the_rate_per_s": {"ωB97M-V": 12.4, "PBE0-D3(BJ)": 12.9, "r²SCAN-D4": 13.0, "ωB97M(2)": 12.6, "CCSD(T)": 12.3}, "spread_across_methods_in_powers_of_ten": 0.7, "at the cap that kT/h sets": ["r²SCAN-D4"], "in_ωB97M-V": {"set_by": "the products' parting", "ΔH_kJ_per_mol": 54, "log10_of_the_prefactor_of_exp(−ΔH/RT)_per_s": 18.4}}, "300 °C": "In every method it's at the cap that kT/h sets, 10^13.1 per s, so the energies don't limit it.", "400 °C": "In every method it's at the cap that kT/h sets, 10^13.1 per s, so the energies don't limit it."}, "species": [{"species": "Zr(NMe2)4(NH2Me)", "name": "tetrakis(dimethylamido)(methylamine)zirconium", "formula": "C9H29N5Zr", "spin": "singlet", "starts_relaxed": {"by the learned potential": 56, "by DFT, until clearly higher": 4}, "in_PBE0-D3(BJ)": {"bonds_to_the_centre": [{"ligand": "NMe2", "count": 1, "distances_Å": {"Zr–N": 2.062}, "bond_order": 0.94, "relaxed_force_constant_N_per_m": 253, "ligand's_intrinsic_charge_e": -0.35}, {"ligand": "NMe2", "count": 3, "distances_Å": {"Zr–N": 2.082}, "bond_order": 0.88, "relaxed_force_constant_N_per_m": 240, "ligand's_intrinsic_charge_e": -0.39}, {"ligand": "NH2Me", "count": 1, "distances_Å": {"Zr–N": 2.534}, "bond_order": 0.23, "relaxed_force_constant_N_per_m": 52, "ligand's_intrinsic_charge_e": 0.13}], "angles_degrees": {"N–Zr–N": [81, 83, 84, 94, 98, 99, 116, 118, 121, 178]}, "centre's_charge_e": {"intrinsic": 1.39, "Bader": 2.43}, "dipole_moment_D": 3.8, "highest_filled_level_eV": -5.08, "orbital_gap_eV": 4.58, "zero_point_energy_kJ_per_mol": 1026.5, "entropy_at_298_K_J_per_mol_K": 699, "strongest_harmonic_infrared_bands_[cm⁻¹,km/mol]": [[985, 574], [1278, 217], [2934, 384], [2946, 752], [2974, 396]], "atoms_Å": "Zr 0.000 0.000 0.000; C 2.440 -1.662 0.943; N 1.769 -1.046 -0.168; C 2.553 -1.089 -1.372; H 2.636 -2.733 0.768; H 1.838 -1.586 1.853; H 3.414 -1.193 1.153; H 3.521 -0.577 -1.254; H 2.777 -2.120 -1.688; H 2.027 -0.604 -2.199; C -0.307 0.316 3.032; N -0.969 -0.143 1.837; C -2.319 -0.544 2.113; H -0.847 1.150 3.507; H 0.700 0.673 2.805; H -0.218 -0.480 3.789; H -2.893 0.256 2.606; H -2.376 -1.424 2.777; H -2.860 -0.791 1.195; C 2.305 2.196 0.420; N 0.926 1.844 0.244; C 0.074 3.002 0.331; H 2.492 2.663 1.402; H 2.648 2.920 -0.337; H 2.938 1.311 0.347; H -0.977 2.728 0.189; H 0.152 3.504 1.309; H 0.319 3.754 -0.437; C -0.459 1.166 -2.821; N -1.058 0.429 -1.738; C -2.437 0.137 -2.001; H -1.006 2.096 -3.037; H 0.568 1.446 -2.574; H -0.433 0.585 -3.757; H -2.918 -0.335 -1.138; H -2.575 -0.537 -2.864; H -3.016 1.047 -2.221; C -0.624 -2.967 -1.517; N -1.062 -2.281 -0.301; H -1.035 -3.976 -1.618; H 0.463 -3.026 -1.510; H -0.919 -2.373 -2.381; H -2.073 -2.272 -0.254; H -0.749 -2.784 0.521"}}, {"species": "Zr(NMe2)4", "name": "tetrakis(dimethylamido)zirconium (TDMAZ)", "formula": "C8H24N4Zr", "spin": "singlet", "starts_relaxed": {"by the learned potential": 32, "by DFT, until clearly higher": 2}, "in_PBE0-D3(BJ)": {"bonds_to_the_centre": [{"ligand": "NMe2", "count": 4, "distances_Å": {"Zr–N": 2.047}, "bond_order": 0.94, "relaxed_force_constant_N_per_m": 269, "ligand's_intrinsic_charge_e": -0.34}], "angles_degrees": {"N–Zr–N": [108, 109, 110, 111]}, "centre's_charge_e": {"intrinsic": 1.39, "Bader": 2.39}, "dipole_moment_D": 0.2, "highest_filled_level_eV": -5.68, "orbital_gap_eV": 5.37, "zero_point_energy_kJ_per_mol": 851.0, "entropy_at_298_K_J_per_mol_K": 625, "strongest_harmonic_infrared_bands_[cm⁻¹,km/mol]": [[541, 218], [984, 569], [1287, 212], [2960, 1021], [2992, 412]], "atoms_Å": "Zr 0.000 0.000 0.000; C -2.975 0.766 -0.880; N -1.595 0.504 -1.180; C -1.305 0.581 -2.590; H -3.282 1.771 -1.206; H -3.647 0.049 -1.376; H -3.153 0.695 0.195; H -1.902 -0.133 -3.176; H -0.250 0.349 -2.787; H -1.496 1.584 -3.000; C 2.268 -2.052 -0.642; N 0.865 -1.734 -0.676; C 0.091 -2.760 -1.329; H 2.686 -2.181 -1.652; H 2.837 -1.256 -0.154; H 2.462 -2.985 -0.092; H -0.968 -2.485 -1.364; H 0.164 -3.724 -0.803; H 0.422 -2.931 -2.364; C 2.409 1.508 1.038; N 1.392 1.513 0.017; C 1.496 2.656 -0.850; H 2.286 0.649 1.708; H 2.371 2.412 1.664; H 3.422 1.449 0.613; H 0.708 2.642 -1.607; H 1.401 3.602 -0.295; H 2.463 2.687 -1.374; C -1.067 0.834 2.648; N -0.641 -0.333 1.916; C -0.687 -1.531 2.709; H -0.995 1.735 2.028; H -2.113 0.753 2.982; H -0.451 1.009 3.543; H -0.350 -2.388 2.124; H -0.043 -1.458 3.599; H -1.704 -1.745 3.067"}}, {"species": "MeNH2", "name": "methylamine", "formula": "CH5N", "smiles": "CN", "spin": "singlet"}], "run_times": ["search over shapes, conformers and spins, with the learned potential OrbMol-v2, 3 runs (7 to 44 atoms): 12 to 1,179 s each on 4 vCPUs (AMD EPYC, Intel Xeon).", "PBE0-D3(BJ) relaxations and vibrations, in the DFT code, 2 runs (37 to 44 atoms): 526 to 1,446 s each on 16 vCPUs (AMD EPYC).", "single points in four functionals, with PBE0's charges and bond orders, in the DFT code, 2 runs (37 to 44 atoms): 180 to 464 s each on 16 vCPUs (AMD EPYC).", "PBE0-D3(BJ) relaxations and vibrations, in the DFT code (7 atoms): 18 s on 4 vCPUs (AMD EPYC).", "single points in four functionals, with PBE0's charges and bond orders, in the DFT code (7 atoms): 11 s on 4 vCPUs (AMD EPYC).", "PBE0 single points without and with spin–orbit coupling, in the DFT code, 2 runs (37 to 44 atoms): 14 to 58 s each on 16 vCPUs (AMD EPYC, Intel Xeon).", "CCSD(T) in a triple-zeta basis, and MP2 in a quadruple-zeta one, in the DFT code, 2 runs (37 to 44 atoms): 71 to 187 s each on one H200.", "PBE0 single points without and with spin–orbit coupling, in the DFT code (7 atoms): 3 s on 4 vCPUs (AMD EPYC).", "CCSD(T) in a triple-zeta basis, and MP2 in a quadruple-zeta one, in the DFT code (7 atoms): 5 s on 4 vCPUs (AMD EPYC).", "PBE0-D3(BJ) single points of the two unrelaxed fragments, in the DFT code (37 atoms): 34 s on 16 vCPUs (AMD EPYC)."]}